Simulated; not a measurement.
{"material": "amorphous DyLaO₃ on monolayer MoS₂", "family": "amorphous insulators on monolayer channels", "design": {"channel": "MoS2", "host": "Dy", "guest": "La", "share": 0.5, "nitrogen": 0}, "what": "one periodic stack of amorphous DyLaO₃ and monolayer MoS₂, with two interfaces", "formula": "Dy21La21Mo12H8O67S24", "method": "A stack is periodic, with one perfect trigonal prismatic sheet of 12 formula units between the two faces of a film of the insulator. The film was melted and quenched alone by the learned potential PET-MAD, with every mass set to 25 u, and four hydrogens on each face, which extra anions balance (two H₂O in an oxide). Restraints kept it within 21 Å, the anions apart, and each hydrogen on an anion near its face. That potential, with D3's dispersion, laid the sheet on the film and set the stack's height. Then r²SCAN+rVV10 relaxed its atoms for up to about eight steps at Γ, and r²SCAN at one other k-point lined up the sheet and the film's middle by the potentials at their atoms. The insulator's edges are medians over 6 cells of the glass alone, which PET-MAD quenched and r²SCAN relaxed. They are from PBE0 with 1/ε∞ of exact exchange, in one snapshot of PET-MAD's zero-point and 300 K vibrations. The sheet is cut from the 2H crystal, as r²SCAN+rVV10 relaxes that. Its edges are the free sheet's in HSE06, each moved as spin–orbit coupling moves r²SCAN's. The code is our DFT code, but for the crystal, the spin–orbit shifts and the glass's ε∞, which are VASP's.", "check_against_measurements": {"summary": "This method failed its check, against 20 barriers for holes by photoemission on MoS₂ and WS₂ of one or more layers. A change of insulator was 1.31 eV off (root mean square), where 0.5 was allowed and predicting no change gives 1.28. The values were 1.0 eV off, and the worst, one each of TiO₂ and ZnO, 2.5 eV. Three changes of channel on silica were 0.95 eV off, against 0.57. Six conduction edges by internal photoemission were from 0.4 eV too low to 1.4 eV too high. These figures are from before hydrogen was tethered to the anions in the melt. The channel's gap, which the barrier for electrons subtracts, is unchecked, as are the density, the permittivity and the bonds.", "properties": {}}, "known_limit": "Where our DFT code holds a lanthanide's 4f shell in the core, it uses pslibrary's PAW files with an added f projector. That projector was set by agreement with VASP, so a repeat in VASP isn't wholly independent.", "caveats": ["The barriers rest on the dipoles of the film's faces, which the potential and the assumed amount of hydrogen set, and the standard errors leave that out. The potential feels no long-range field, and nothing keeps a film unpolarised. So a stack's barriers are for the film's middle, between faces whose own can differ by 2 eV. An insulator that is grown on a sheet may meet it quite differently, and its screening of the sheet's gap isn't included.", "A stack has a gap if r²SCAN gives it over 0.3 eV at its one k-point. The others are averaged in, and the mean is unsound if they are the majority.", "The learned potential treated Dy as Y. DFT has Dy with its 4f shell in the core, so the edges leave out any 4f levels.", "By our own rule, a cell is partly crystallised if its cations' strongest Bragg peak is over half a perfect crystal's. Glassy ones have 0.15 to 0.4 of it, and some lie between.", "The hybrid's gaps of these glasses can miss those of real films by about 2 eV either way. Silica's is 9.9 eV against a measured 8.9 (Afanas'ev and Stesmans, 2000).", "The quick quench leaves defects in some films, such as molecules of water, or silicon with under four anions."], "this_stack": {"electron_barrier_ev": 2.855, "hole_barrier_ev": 0.334, "r2scan_gap_at_one_k_point_ev": 1.203}, "mean_of_all_stacks": {"electron_barrier_ev": 3.378, "hole_barrier_ev": -0.187, "percent_with_a_gap": 100.0}, "partly_crystallised": false, "strongest_bragg_peak_of_the_cations": 0.337, "closest_pair_across_without_hydrogen": {"atoms": "S–O", "angstrom": 2.95}, "hydrogens_on_no_anion": 0, "oxygens_with_two_or_more_hydrogens": 0, "quench_ps": 14.1, "structure_from_learned_potential": {"lattice_angstrom": [[11.0, 0.0, 0.0], [-5.5, 9.526, 0.0], [0.0, 0.0, 25.384]], "sites_fractional": [["Mo", 0.1909, 0.6638, 0.0603], ["S", 0.8608, 0.3345, 0.9982], ["S", 0.8584, 0.3339, 0.1209], ["Mo", 0.3594, 0.0003, 0.0592], ["S", 0.0264, 0.666, 0.9982], ["S", 0.0246, 0.6665, 0.1208], ["Mo", 0.1936, 0.1676, 0.0594], ["S", 0.8589, 0.8329, 0.9976], ["S", 0.8601, 0.8331, 0.1207], ["Mo", 0.3582, 0.4976, 0.0603], ["S", 0.0275, 0.1678, 0.9987], ["S", 0.0266, 0.1667, 0.1212], ["Mo", 0.5276, 0.8333, 0.0601], ["S", 0.1925, 0.4983, 0.9991], ["S", 0.1924, 0.499, 0.1219], ["Mo", 0.5269, 0.3347, 0.0586], ["S", 0.1916, 0.0007, 0.9978], ["S", 0.1897, 0.9992, 0.1197], ["Mo", 0.6935, 0.6656, 0.0594], ["S", 0.3594, 0.3342, 0.9977], ["S", 0.3606, 0.3323, 0.1206], ["Mo", 0.8604, 0.0001, 0.0592], ["S", 0.5248, 0.6648, 0.9999], ["S", 0.5262, 0.6659, 0.1209], ["Mo", 0.694, 0.1674, 0.0585], ["S", 0.3594, 0.8289, 1.0], ["S", 0.3592, 0.8324, 0.1207], ["Mo", 0.8587, 0.5002, 0.0592], ["S", 0.5265, 0.167, 0.9975], ["S", 0.5304, 0.1705, 0.1189], ["Mo", 0.0253, 0.8324, 0.0588], ["S", 0.6931, 0.5005, 0.9974], ["S", 0.6923, 0.4996, 0.1205], ["Mo", 0.0262, 0.3333, 0.0602], ["S", 0.6927, 0.9986, 0.9979], ["S", 0.6951, 0.0022, 0.1196], ["O", 0.4068, 0.0815, 0.791], ["O", 0.4911, 0.6329, 0.3445], ["O", 0.6775, 0.9837, 0.3639], ["O", 0.0036, 0.1861, 0.3664], ["La", 0.5299, 0.6103, 0.4361], ["Dy", 0.4634, 0.7403, 0.6211], ["La", 0.8093, 0.2565, 0.3786], ["O", 0.3144, 0.7745, 0.7568], ["O", 0.8782, 0.5681, 0.7256], ["O", 0.0477, 0.9477, 0.4155], ["O", 0.5374, 0.467, 0.5191], ["La", 0.5022, 0.2687, 0.4651], ["Dy", 0.2824, 0.697, 0.483], ["O", 0.1255, 0.3442, 0.7372], ["O", 0.8901, 0.0893, 0.474], ["O", 0.2548, 0.2268, 0.4667], ["Dy", 0.4451, 0.3696, 0.6705], ["La", 0.1315, 0.9813, 0.4984], ["Dy", 0.6436, 0.199, 0.8122], ["O", 0.0888, 0.4464, 0.2614], ["O", 0.6171, 0.9892, 0.8334], ["O", 0.991, 0.8375, 0.5787], ["O", 0.0714, 0.7634, 0.8077], ["O", 0.6003, 0.9716, 0.2315], ["O", 0.8811, 0.3651, 0.8147], ["La", 0.4422, 0.0438, 0.5764], ["O", 0.6437, 0.3991, 0.8362], ["O", 0.743, 0.7832, 0.4666], ["O", 0.2696, 0.1517, 0.574], ["Dy", 0.0838, 0.3548, 0.6467], ["O", 0.7976, 0.7998, 0.3354], ["O", 0.3846, 0.8023, 0.3016], ["Dy", 0.5863, 0.1662, 0.2556], ["O", 0.235, 0.897, 0.6508], ["O", 0.3397, 0.5415, 0.818], ["Dy", 0.8657, 0.311, 0.5445], ["O", 0.2131, 0.8835, 0.3623], ["Dy", 0.9008, 0.8243, 0.2629], ["O", 0.0152, 0.8854, 0.7107], ["O", 0.2023, 0.6347, 0.4021], ["Dy", 0.8565, 0.9525, 0.3999], ["O", 0.661, 0.1873, 0.7273], ["O", 0.3583, 0.0226, 0.4822], ["O", 0.809, 0.2399, 0.2846], ["O", 0.3762, 0.0329, 0.2156], ["O", 0.3391, 0.4701, 0.6283], ["O", 0.5328, 0.2369, 0.645], ["La", 0.0232, 0.6945, 0.4003], ["O", 0.9024, 0.1657, 0.8885], ["O", 0.146, 0.5865, 0.664], ["La", 0.0268, 0.2164, 0.2722], ["O", 0.6603, 0.1187, 0.5389], ["La", 0.3362, 0.5802, 0.7316], ["O", 0.8576, 0.4945, 0.5803], ["La", 0.2023, 0.9883, 0.8359], ["O", 0.5067, 0.4946, 0.742], ["Dy", 0.2393, 0.8887, 0.2772], ["O", 0.333, 0.7798, 0.5643], ["O", 0.5236, 0.4111, 0.3962], ["O", 0.1561, 0.5828, 0.8786], ["La", 0.795, 0.9433, 0.8426], ["Dy", 0.7591, 0.3937, 0.6651], ["La", 0.2266, 0.1219, 0.3576], ["O", 0.0216, 0.7144, 0.2631], ["O", 0.2772, 0.16, 0.7005], ["Dy", 0.6863, 0.9386, 0.5084], ["Dy", 0.111, 0.7416, 0.7219], ["La", 0.5284, 0.4515, 0.3068], ["O", 0.6492, 0.6744, 0.2458], ["O", 0.0985, 0.7349, 0.4924], ["Dy", 0.8672, 0.5574, 0.8125], ["La", 0.7407, 0.6429, 0.5618], ["La", 0.2585, 0.5666, 0.3239], ["O", 0.9044, 0.4923, 0.3498], ["La", 0.0765, 0.3581, 0.8354], ["La", 0.0938, 0.6923, 0.5888], ["O", 0.3295, 0.9355, 0.8945], ["O", 0.2784, 0.3394, 0.309], ["O", 0.3106, 0.515, 0.4847], ["O", 0.084, 0.3394, 0.5559], ["O", 0.6695, 0.5429, 0.6449], ["O", 0.9974, 0.122, 0.6575], ["La", 0.4469, 0.9506, 0.3892], ["La", 0.0881, 0.3069, 0.4517], ["Dy", 0.4237, 0.0576, 0.7061], ["O", 0.0766, 0.1084, 0.826], ["Dy", 0.068, 0.1155, 0.7403], ["O", 0.4986, 0.8227, 0.4581], ["Dy", 0.6157, 0.8359, 0.2984], ["O", 0.6707, 0.3923, 0.2558], ["O", 0.1024, 0.0129, 0.2843], ["La", 0.743, 0.0504, 0.6829], ["O", 0.8596, 0.2777, 0.6367], ["Dy", 0.5439, 0.5253, 0.8265], ["Dy", 0.9031, 0.4761, 0.2662], ["Dy", 0.3086, 0.3664, 0.5461], ["O", 0.9237, 0.3756, 0.462], ["O", 0.5704, 0.7614, 0.6953], ["O", 0.5983, 0.1785, 0.4125], ["O", 0.6484, 0.7998, 0.5763], ["O", 0.519, 0.9597, 0.646], ["O", 0.5772, 0.7241, 0.8773], ["La", 0.3881, 0.7831, 0.8451], ["Dy", 0.116, 0.0104, 0.6361], ["O", 0.7538, 0.6923, 0.8063], ["O", 0.8406, 0.9862, 0.2427], ["La", 0.758, 0.7243, 0.7164], ["O", 0.8327, 0.9841, 0.7536], ["O", 0.4288, 0.1127, 0.3173], ["H", 0.3535, 0.0234, 0.1789], ["H", 0.5148, 0.9184, 0.2118], ["H", 0.769, 0.9912, 0.2215], ["H", 0.6213, 0.6563, 0.2094], ["H", 0.3297, 0.9366, 0.9323], ["H", 0.1093, 0.6003, 0.9071], ["H", 0.5663, 0.7098, 0.915], ["H", 0.8419, 0.185, 0.9099]]}, "structure_after_r2scan": {"lattice_angstrom": [[11.0, 0.0, 0.0], [-5.5, 9.526, 0.0], [0.0, 0.0, 25.384]], "sites_fractional": [["Mo", 0.2265, 0.6656, 0.0594], ["S", 0.8943, 0.3338, 0.9977], ["S", 0.8918, 0.332, 0.1212], ["Mo", 0.3926, 0.9992, 0.0591], ["S", 0.0602, 0.666, 0.9975], ["S", 0.0599, 0.6662, 0.121], ["Mo", 0.226, 0.1671, 0.06], ["S", 0.8923, 0.8321, 0.9974], ["S", 0.8938, 0.8329, 0.1213], ["Mo", 0.3919, 0.4978, 0.0604], ["S", 0.0605, 0.167, 0.9981], ["S", 0.0589, 0.166, 0.1216], ["Mo", 0.5603, 0.8334, 0.0599], ["S", 0.2269, 0.4984, 0.9983], ["S", 0.2257, 0.4993, 0.1216], ["Mo", 0.5604, 0.3329, 0.0594], ["S", 0.225, 0.0013, 0.9982], ["S", 0.224, 0.9983, 0.1197], ["Mo", 0.7274, 0.6656, 0.0599], ["S", 0.393, 0.3329, 0.9982], ["S", 0.3939, 0.3319, 0.1219], ["Mo", 0.8935, 0.9995, 0.0591], ["S", 0.5592, 0.6645, 0.9996], ["S", 0.5597, 0.6661, 0.121], ["Mo", 0.7269, 0.1658, 0.0586], ["S", 0.3942, 0.8316, 0.9983], ["S", 0.3929, 0.8334, 0.121], ["Mo", 0.8934, 0.4995, 0.0595], ["S", 0.5596, 0.1661, 0.9973], ["S", 0.5609, 0.1656, 0.1203], ["Mo", 0.0588, 0.8321, 0.0589], ["S", 0.7269, 0.4996, 0.9979], ["S", 0.727, 0.4989, 0.1214], ["Mo", 0.0596, 0.3328, 0.0598], ["S", 0.7264, 0.9981, 0.9973], ["S", 0.7281, 0.0007, 0.1202], ["O", 0.3929, 0.0715, 0.7934], ["O", 0.4732, 0.6385, 0.3432], ["O", 0.6701, 0.9893, 0.363], ["O", 0.0067, 0.1873, 0.3656], ["La", 0.5214, 0.6167, 0.4352], ["Dy", 0.4598, 0.7418, 0.618], ["La", 0.8103, 0.2528, 0.3839], ["O", 0.3063, 0.7819, 0.7533], ["O", 0.8606, 0.5619, 0.7257], ["O", 0.0461, 0.9501, 0.4137], ["O", 0.5332, 0.469, 0.5165], ["La", 0.4985, 0.2737, 0.4626], ["Dy", 0.2812, 0.705, 0.483], ["O", 0.1138, 0.338, 0.7362], ["O", 0.8646, 0.1098, 0.4662], ["O", 0.24, 0.2339, 0.4677], ["Dy", 0.4313, 0.3628, 0.6709], ["La", 0.1279, 0.983, 0.4967], ["Dy", 0.6296, 0.1974, 0.8118], ["O", 0.0751, 0.4555, 0.2596], ["O", 0.6067, 0.9958, 0.8409], ["O", 0.982, 0.8354, 0.5777], ["O", 0.0598, 0.7459, 0.809], ["O", 0.6066, 0.9858, 0.2295], ["O", 0.8673, 0.3621, 0.8184], ["La", 0.4333, 0.0468, 0.5768], ["O", 0.624, 0.3943, 0.8358], ["O", 0.7388, 0.7943, 0.4661], ["O", 0.2638, 0.1493, 0.5744], ["Dy", 0.0705, 0.3493, 0.6453], ["O", 0.778, 0.7981, 0.3376], ["O", 0.3911, 0.8223, 0.2979], ["Dy", 0.5705, 0.1549, 0.2693], ["O", 0.221, 0.8902, 0.6513], ["O", 0.3273, 0.5438, 0.8143], ["Dy", 0.8516, 0.3129, 0.5433], ["O", 0.1944, 0.8104, 0.3654], ["Dy", 0.8914, 0.8267, 0.2674], ["O", 0.0048, 0.8815, 0.7119], ["O", 0.1732, 0.5648, 0.411], ["Dy", 0.8546, 0.9578, 0.4002], ["O", 0.6468, 0.1794, 0.728], ["O", 0.3531, 0.0279, 0.4753], ["O", 0.8019, 0.2402, 0.2876], ["O", 0.3762, 0.0203, 0.2188], ["O", 0.3255, 0.4653, 0.6289], ["O", 0.5222, 0.2328, 0.6461], ["La", 0.9965, 0.6593, 0.4099], ["O", 0.9049, 0.1657, 0.8921], ["O", 0.124, 0.5769, 0.666], ["La", 0.017, 0.2265, 0.2725], ["O", 0.6444, 0.1247, 0.5345], ["La", 0.3232, 0.5805, 0.727], ["O", 0.8447, 0.4944, 0.5809], ["La", 0.1836, 0.973, 0.8348], ["O", 0.4956, 0.4939, 0.7405], ["Dy", 0.2205, 0.8884, 0.2835], ["O", 0.3271, 0.7822, 0.5635], ["O", 0.4897, 0.4051, 0.3935], ["O", 0.157, 0.576, 0.8829], ["La", 0.7839, 0.9446, 0.8413], ["Dy", 0.7473, 0.3927, 0.6629], ["La", 0.2183, 0.1501, 0.3615], ["O", 0.0038, 0.7114, 0.2589], ["O", 0.2656, 0.1517, 0.701], ["Dy", 0.6777, 0.9465, 0.5058], ["Dy", 0.0956, 0.7343, 0.7212], ["La", 0.5102, 0.459, 0.3045], ["O", 0.6451, 0.6814, 0.2452], ["O", 0.0964, 0.7352, 0.4942], ["Dy", 0.8483, 0.5515, 0.8113], ["La", 0.7336, 0.6467, 0.5616], ["La", 0.2429, 0.5889, 0.3237], ["O", 0.89, 0.4867, 0.3498], ["La", 0.0681, 0.3586, 0.8328], ["La", 0.0855, 0.6895, 0.5889], ["O", 0.296, 0.9059, 0.9002], ["O", 0.2656, 0.3466, 0.3033], ["O", 0.3172, 0.5306, 0.4928], ["O", 0.0738, 0.3443, 0.5536], ["O", 0.6547, 0.5392, 0.6438], ["O", 0.9872, 0.1178, 0.6564], ["La", 0.4404, 0.9596, 0.3904], ["La", 0.0917, 0.3401, 0.4535], ["Dy", 0.4094, 0.047, 0.7072], ["O", 0.0643, 0.0978, 0.8256], ["Dy", 0.057, 0.1103, 0.7393], ["O", 0.4923, 0.8278, 0.456], ["Dy", 0.6066, 0.8414, 0.2984], ["O", 0.6446, 0.3739, 0.2581], ["O", 0.0946, 0.0063, 0.2903], ["La", 0.731, 0.0482, 0.6812], ["O", 0.8468, 0.2738, 0.6345], ["Dy", 0.5292, 0.5246, 0.824], ["Dy", 0.8837, 0.4725, 0.2678], ["Dy", 0.3031, 0.3663, 0.5466], ["O", 0.9076, 0.4033, 0.4641], ["O", 0.5599, 0.7611, 0.6936], ["O", 0.5932, 0.1957, 0.4021], ["O", 0.6473, 0.8116, 0.5753], ["O", 0.5076, 0.9562, 0.6446], ["O", 0.5637, 0.7213, 0.8759], ["La", 0.3749, 0.7807, 0.8417], ["Dy", 0.1056, 0.0057, 0.6357], ["O", 0.7408, 0.6891, 0.806], ["O", 0.8438, 0.9916, 0.2394], ["La", 0.7438, 0.7196, 0.7149], ["O", 0.8208, 0.9848, 0.7538], ["O", 0.3877, 0.0936, 0.3238], ["H", 0.3354, 0.0606, 0.1969], ["H", 0.5156, 0.9354, 0.2127], ["H", 0.7671, 0.9977, 0.2223], ["H", 0.6184, 0.6666, 0.2085], ["H", 0.3781, 0.9818, 0.9158], ["H", 0.1068, 0.6122, 0.9023], ["H", 0.5531, 0.7109, 0.9136], ["H", 0.8377, 0.1906, 0.905]]}, "definitions": "The barrier for holes is the channel's valence edge less the insulator's, and that for electrons is the insulator's conduction edge less the channel's. By our own rule, the glass's valence edge passes over one filled level for every 20 anions, which in oxides usually puts it 0.2 to 0.7 eV under the highest, and with nitrogen can put it further. Its conduction edge passes over up to as many empty levels that are spread over fewer than ten atoms.", "run_times": ["r²SCAN and HSE06 on the channel in our DFT code, 2 runs (3 to 12 atoms): 8 to 30 s each on 16 vCPUs (AMD EPYC, Intel Xeon).", "melt, quench and vibrations of the glass with PET-MAD, 6 runs (95 atoms): 1,650 to 1,878 s each on 4 vCPUs (AMD EPYC).", "r²SCAN relaxation of the glass in our DFT code, 6 runs (95 atoms): 185 to 616 s each on 16 vCPUs (AMD EPYC, Intel Xeon).", "levels of the glass in our DFT code, once with HSE06 and twice with dielectric-dependent PBE0, 6 runs (95 atoms): 263 to 731 s each on 16 vCPUs (AMD EPYC, Intel Xeon).", "melt and quench of the film with PET-MAD, 16 runs (117 atoms): 627 to 2,096 s each on 4 vCPUs (AMD EPYC, Intel Xeon).", "relaxation of the sheet on the film with PET-MAD and D3, 16 runs (153 atoms): 317 to 634 s each on 4 vCPUs (AMD EPYC).", "r²SCAN+rVV10 relaxation of the stack in our DFT code, 16 runs (153 atoms): 85 to 170 s each on 16 vCPUs (AMD EPYC)."]}